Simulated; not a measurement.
{"formula": "Be4Si2O7(OH)2", "space_group": "Cmc2_1", "property": "relaxed structure and ground state", "method": {"name": "MS2", "program": "VASP 6.6.1", "in_general": "The crystal is relaxed with density functional theory in VASP, a plane-wave PAW code, using MS2, a meta-GGA functional, with spin. DFT starts from a learned potential's guess (PET-MAD or PET-OMat) where that lies near the starting structure, and from the starting structure too where the guess goes far. A few collinear magnetic orders are tried wherever a moment survives, and the relaxation keeps the starting symmetry unless such an order lowers it. All this is at 0 K, for perfectly ordered crystals, without zero-point energy, spin–orbit coupling, a Hubbard U or long-range dispersion forces. VASP gives the energies, forces and stresses, and our own optimiser moves the atoms and the cell, with the stress corrected for the finite cutoff. In our tests, runs on one structure settled in states up to 0.17 eV per atom apart, and volumes were up to 8% too small."}, "structure": {"cell": {"a": 8.691, "b": 15.21, "c": 4.558}, "sites": [["Be", "8b", 0.1723, 0.053, 0], ["Be", "8b", 0.1736, 0.2795, 0.4947], ["H", "4a", 0, 0.1331, 0.791], ["H", "4a", 0, 0.2001, 0.278], ["Si", "8b", 0.1749, 0.3859, 0.9965], ["O", "4a", 0, 0.0893, 0.9446], ["O", "4a", 0, 0.2436, 0.433], ["O", "4a", 0, 0.4166, 0.933], ["O", "8b", 0.2063, 0.2904, 0.8446], ["O", "8b", 0.2082, 0.0428, 0.3497], ["O", "8b", 0.2098, 0.3757, 0.3456]], "relaxed_in": "MS2", "starting_structure": "a measured one from the Crystallography Open Database", "before_relaxation": {"space_group": "Cmc2_1", "cell": {"a": 8.713, "b": 15.268, "c": 4.568}, "sites": [["Be", "8b", 0.1726, 0.0525, 0], ["Be", "8b", 0.1736, 0.2798, 0.4947], ["H", "4a", 0, 0.1325, 0.7968], ["H", "4a", 0, 0.2006, 0.2641], ["Si", "8b", 0.1749, 0.3859, 0.9978], ["O", "4a", 0, 0.0876, 0.9416], ["O", "4a", 0, 0.2447, 0.4315], ["O", "4a", 0, 0.4153, 0.9354], ["O", "8b", 0.2062, 0.2909, 0.845], ["O", "8b", 0.2095, 0.043, 0.3503], ["O", "8b", 0.2101, 0.3757, 0.3438]]}}, "values": {"volume_Å3_per_atom": 8.86, "density_g_per_cm3": 2.63, "formation_energy_eV_per_atom": -2.525, "band_gap_eV": 6.37, "least_direct_gap_eV": 6.54, "magnetic_order": "none"}, "measured": ["Measured at an unlisted temperature: a = 8.713 Å, b = 15.268 Å and c = 4.568 Å (Downs and Ross, American Mineralogist 72, 979, 1987; COD 9001104). The relaxed volume is 0.8% smaller. In the measured cell, the relaxed fractional coordinates put every atom within 0.07 Å of its measured place."], "notes_on_the_results": {"notes": ["Relaxed Be₄Si₂O₇(OH)₂: space group Cmc2_1, 34 atoms in the primitive cell, 8.86 Å³ per atom, 2.63 g/cm³", "Neighbours: Be1 and Be2 have 4 O at 1.62 to 1.65 Å [BeO₄ tetrahedron, angles 106 to 114°]. H1 and H2 have 1 O at 0.97 Å, and face 1 O at 2.27 to 2.34 Å (O–H···O 175 to 178°). Si has 4 O (1 at 1.62 and 3 at 1.63 Å) [SiO₄ tetrahedron]. O1 and O2 have 1 H at 0.97 Å and 2 Be at 1.62 to 1.63 Å (Be–O–Be 136°). O3 has 2 Si at 1.62 Å (140° apart). O4, O5 and O6 have 2 Be at 1.63 to 1.65 Å and 1 Si at 1.63 Å. The shortest Be–Si distance is 2.78 Å, Be–Be 2.79 Å and Si–Si 3.04 Å.", "Formation energy: −2.525 eV per atom, from hcp Be (space group P6_3/mmc), H₂ molecules, Si (space group Fd-3m) and O₂ molecules.", "Magnetism: no moments survive from a start with parallel spins.", "Band gap (MS2): 6.37 eV, indirect, from a point near k = (0.51, 0.03, 0.4) to Γ. The least direct gap is 6.54 eV, at Γ. Here k is in the reciprocal axes of the conventional cell."]}, "run_times": {"this_calculation": ["The learned potential PET-MAD, first guess at the structure, which DFT may not use (34 atoms): 13 s on 4 vCPUs (AMD EPYC).", "VASP, MS2 single point, 2 runs (34 atoms): 4.1 min (16 k-points, spin-polarised, light settings) and 5.8 min (64 k-points) on 4 vCPUs (Intel Xeon).", "The learned potential PET-OMat, finite-difference Hessian to precondition DFT's relaxation (34 atoms): 14 s on 4 vCPUs (AMD EPYC).", "VASP, MS2 relaxation (34 atoms, 16 k-points, 5 steps): 3.8 min on 16 vCPUs (Intel Xeon).", "VASP, MS2 single point with band energies (34 atoms, 32 k-points, bands at 92 k-points): 11 min on 16 vCPUs (AMD EPYC).", "Together these used 4.8 vCPU-hours."]}}